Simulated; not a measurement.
{"formula": "Pb2ZrTiO6", "space_group": "P4mm", "property": "piezoelectric response", "method": {"name": "r²SCAN, from the Berry phases and stresses of strained cells, the Born charges and the vibrations at Γ, at 0 K", "program": "dft", "known_error": "In our tests of r²SCAN on three crystals like wurtzite, d₃₃ was 2 to 20% from the measured one, and a soft crystal's coefficients, or those whose electrons' and atoms' parts largely cancel, can be much further off."}, "notes": ["The coefficients are the independent ones of one domain, in Voigt's notation, with x along a and y in the plane of a and b. e is for a held strain, and d for a free crystal.", "The values leave out spin–orbit coupling.", "The remaining notes are on the crystal's structure and ground state.", "The gap in r²SCAN is typically 20 to 30% too narrow, by our tests.", "With spin–orbit coupling a gap in r²SCAN is usually too narrow, so it needn't be nearer the real one than the gap without."], "caution": "Some of these results are doubtful; see the notes after them.", "structure": {"cell": {"a": 5.646, "c": 4.325}, "sites": [["Pb", "2c", 0.5, 0, 0], ["Zr", "1a", 0, 0, 0.4383], ["Ti", "1b", 0.5, 0.5, 0.4484], ["O", "1a", 0, 0, 0.8945], ["O", "1b", 0.5, 0.5, 0.8512], ["O", "4d", 0.2583, 0.2583, 0.3533]], "relaxed_in": "r²SCAN", "starting_structure": "a calculated one from the Materials Project"}, "values": {"largest_longitudinal_e_C_per_m2": 6.12, "largest_longitudinal_d_pC_per_N": null, "largest_shear_d_pC_per_N": null, "size_of_hydrostatic_d_pC_per_N": 29.9, "largest_longitudinal_g_mV_m_per_N": 154, "largest_thickness_coupling_k2_percent": 37.1, "largest_shear_thickness_coupling_k2_percent": 47.9, "largest_clamped_film_e31f_C_per_m2": null, "largest_harvesting_figure_GPa": null, "e_C_per_m2": {"e15": 6.52, "e31": 0.94, "e33": 3.19}, "d_pC_per_N": null, "elastic_constants_GPa": {"C11": 253, "C12": 75.3, "C13": 82.1, "C33": 97.2, "C44": 33.0, "C66": 73.9}}, "ground_state": {"method": "r²SCAN", "program": "dft", "energy_above_hull_meV_per_atom": 21, "magnetic_order": "none"}, "notes_on_the_results": {"notes": ["Strain coefficients, for a free crystal, as calculated but too unsure to count: d₁₅ = 198, d₃₁ = −9.3 and d₃₃ = 48.5 pC/N.", "The longitudinal e is largest in size along any direction 49° from c, at +6.12 C/m². Of that, −0.08 comes from the electrons with the atoms held, and +6.20 from the atoms' shifts, to which the vibration at 52 cm⁻¹ (47% O, 34% Pb and 13% Zr, by kinetic energy) gives +4.89.", "A plate's most nearly longitudinal thickness vibration has a coupling k² of up to 37.1%, with the plate's normal along c. Along it, the static permittivity with the cell held is 20.0, and the stiffness against stretching is 97 GPa. A shear thickness vibration's k² is up to 47.9%, with the normal along any direction normal to c. Its motion is along (x, y, z) = (0.00, 0.00, 1.00) if the normal lies along x, with an e of 6.52 C/m² in size and a stiffness at zero field of 33.0 GPa. The static permittivity along that normal is 158.", "A clamped film's transverse coefficient e₃₁,f is too unsure to count as a result, since a small error in the forces would change it by more than a quarter.", "The strain coefficients d are too unsure to count one by one, since together they would change by more than a quarter with C₁₁, C₂₂, … C₆₆ each 1 GPa stiffer and the vibrations stiffer by their likely error. Most of that change comes from the vibrations, the lowest of which is at 44 cm⁻¹. So stiffened, the largest longitudinal d would be 60.8 pC/N and the largest shear coefficient would be 134 pC/N. A plate's largest voltage coefficient g is less sensitive, and is 154 mV m/N in size, with the field along c. The hydrostatic coefficient, which is the polarisation that an equal pressure on all sides gives, is less sensitive, and is 29.9 pC/N in size. For a field along the polar axis, in whichever sense gives the larger result, the least of the three principal strain coefficients is −9.3 pC/N.", "Those oversensitive figures came out as follows: e₃₁,f 5.78 C/m², e₃₁,f²/ε 37.3 GPa, the largest longitudinal d 84.1 pC/N and the largest shear coefficient 197.6 pC/N.", "The remaining notes are on the crystal's structure and ground state.", "The crystal's relaxation began in space group P1 with 10 atoms in the primitive cell, and ended within 0.03 Å of the higher symmetry of space group P4mm."]}, "run_times": {"this_property": ["r²SCAN DFPT Γ-point phonons, permittivity and Born charges with their ground state (10 atoms, 64 k-points, further k-points of its own for the field's response): 40 s on 16 vCPUs (AMD EPYC).", "r²SCAN DFPT Γ-point phonons with their ground state (10 atoms, 250 k-points): 55 s on 16 vCPUs (AMD EPYC).", "r²SCAN single point with Berry-phase polarisation, 13 runs (10 atoms, 150 k-points): 45 to 74 s each on 4 vCPUs (AMD EPYC), summing to 11 min.", "Together these used 70 vCPU-minutes."]}}